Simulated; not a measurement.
{"formula": "Mn3In2Sb3O14", "space_group": "C2/m", "property": "effective masses", "method": {"name": "r²SCAN+U without spin–orbit coupling or phonons, as the bare bands' conductivity masses, averaged over each edge's carriers at 300 K", "program": "The DFT code and BoltzTraP2 26.3.1", "known_error": "We have no test on magnets, whose masses depend strongly on the functional and the U."}, "notes": ["A carrier's mass is the harmonic mean over directions.", "The distance to the next band is the least at one k-point, among the states within 0.1 eV of the edge.", "A density-of-states mass is that of one band with both spins which would hold as many carriers.", "The moments are held in their order, which a real crystal may have lost at 300 K. Another order, even of nearly the same energy, can halve or double a heavy mass.", "These masses can depend strongly on the U, and with the same U two codes differed by a quarter in one of our tests. Real carriers in such a crystal may hop as small polarons, which are left out.", "The remaining notes are on the crystal's structure and ground state.", "In our tests on oxides of divalent Mn or Ni, the gap in r²SCAN with a U was mostly too narrow, by up to 1.8 eV.", "r²SCAN+U can choose the wrong magnetic order, or give one to a crystal that really has none."], "caution": "Some of these results are doubtful; see the notes after them.", "structure": {"cell": {"a": 12.165, "b": 7.097, "c": 7.252, "beta": 124.18}, "sites": [["Mn", "2a", 0, 0, 0], ["Mn", "2b", 0, 0.5, 0], ["Mn", "2c", 0, 0, 0.5], ["In", "4f", 0.25, 0.25, 0.5], ["Sb", "2d", 0, 0.5, 0.5], ["Sb", "4e", 0.25, 0.25, 0], ["O", "4i", 0.1271, 0, 0.3815], ["O", "4i", 0.1701, 0, 0.9372], ["O", "4i", 0.4034, 0, 0.6392], ["O", "8j", 0.119, 0.289, 0.6782], ["O", "8j", 0.1285, 0.3009, 0.0901]], "relaxed_in": "r²SCAN+U (U = 1.7 eV on Mn)", "starting_structure": "a calculated one from the Materials Project"}, "values": {"electron_mass_mₑ": 0.3, "electron_masses_by_direction_mₑ": {"along b": 0.28, "at 17° from c": 0.29, "at 17° from the normal to the bc plane": 0.32}, "electron_density_of_states_mass_mₑ": 0.27, "effective_density_of_conduction_states_at_300_K_per_cm3": 3.5e+18, "conduction_bottom_at": "Γ", "distance_to_the_next_conduction_band_of_its_spin_eV": 0.87, "distance_to_the_conduction_bottom_of_the_other_spin_eV": 0.01, "hole_mass_mₑ": 2.8, "hole_masses_by_direction_mₑ": {"at 10° from c": 1.5, "along b": 3.7, "at 10° from the normal to the bc plane": 6.8}, "hole_density_of_states_mass_mₑ": 1.8, "effective_density_of_valence_states_at_300_K_per_cm3": 6.2e+19, "valence_top_at": "Γ", "distance_to_the_next_valence_band_of_its_spin_eV": 0.57, "distance_to_the_valence_top_of_the_other_spin_eV": 0.45}, "ground_state": {"method": "r²SCAN+U", "program": "dft", "energy_above_hull_meV_per_atom": 40, "magnetic_order": "ferrimagnetic", "kind_of_order_is_decided_in_this_method": false}, "notes_on_the_results": {"notes": ["The gap of these bands, 1.03 eV, is well under HSE06's, 2.13, but HSE06 can overstate the gaps of such compounds, so either may be the nearer.", "The remaining notes are on the crystal's structure and ground state.", "The magnetic order is undecided, since the lowest states are too close to rank with confidence."]}, "run_times": {"this_property": ["r²SCAN+U single point with band energies, 6 runs (22 atoms, 144 k-points, spin-polarised): from 34 s (bands at 57 k-points) to 92 s (bands at 320 k-points) on 16 vCPUs (AMD EPYC), summing to 5.3 min.", "BoltzTraP2, band interpolation and Boltzmann transport (22 atoms, 4 bands, 460 irreducible k-points): 21 s on 4 vCPUs (AMD EPYC).", "Together these used 86 vCPU-minutes."]}}